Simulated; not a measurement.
{"formula": "Zr3GaAl3", "space_group": "C2/m", "property": "orbital make-up of the electronic states", "method": {"name": "r²SCAN, with Löwdin's projections of the states", "program": "our DFT code", "known_error": "In our tests on 61 crystals, our DFT code and VASP agreed within 0.05 eV on a centre and 1 point on a share nine times in ten, but another choice of orbitals often changes a share by 10 to 60% of itself, and typically moves a centre by 0.1 eV, or by 0.3 for an early metal's d and 0.7 for a metal's p."}, "notes": ["Our DFT code projects the states on free atoms' orbitals, made orthogonal by Löwdin's method, and our own script averages over energy, so counts and shares are approximate.", "A shell's centre is the mean energy of the middle 80% of its filled states, over all its element's atoms, and its marks are the means around their 10% and 90% points. Its count includes its share of the bonds, so a formally empty shell has one too.", "Energies are from the Fermi level, and states are counted down to −17 eV. A shell may have gaps between its marks, so its centre is a mean and needn't be a level. Weight in a distant band can pull a mark far out, and the centre too.", "Densities of states are of both spins, and are converged to about 5%, except beside narrow peaks and in dips. Those at the Fermi level are averaged over about 0.1 eV, so beside a steep edge they take in its tail.", "The rest of the states lies in shells that aren't named, such as most elements' outer s, or in no orbital, as between the atoms. Most metals' empty p shells aren't projected on, so their neighbours' counts and shares take in part of that weight."], "structure": {"cell": {"a": 10.335, "b": 3.961, "c": 13.756, "beta": 108.29}, "sites": [["Zr", "4i", 0.0098, 0, 0.3737], ["Zr", "4i", 0.1113, 0, 0.9246], ["Zr", "4i", 0.2381, 0, 0.229], ["Ga", "4i", 0.2757, 0, 0.625], ["Al", "4i", 0.3652, 0, 0.4599], ["Al", "4i", 0.3888, 0, 0.9247], ["Al", "4i", 0.4898, 0, 0.7771]], "relaxed_in": "r²SCAN", "starting_structure": "a calculated one from the Alexandria database"}, "values": {"filled_shells": {"Zr 4d": {"electrons_per_atom": 3.1, "centre_eV": -1.49, "lower_mark_eV": -4.6, "upper_mark_eV": -0.3}, "Ga 4s": {"electrons_per_atom": 1.0, "centre_eV": -7.27, "lower_mark_eV": -9.4, "upper_mark_eV": -3.2}, "Ga 4p": {"electrons_per_atom": 2.4, "centre_eV": -3.19, "lower_mark_eV": -6.6, "upper_mark_eV": -1.1}, "Al 3p": {"electrons_per_atom": 2.3, "centre_eV": -2.5, "lower_mark_eV": -6.4, "upper_mark_eV": -0.7}}, "states_at_the_fermi_level_per_eV_per_atom": 0.44, "mean_states_per_eV_per_atom_in_ranges_from_the_fermi_level": {"−1.5 to 0 eV": 0.85, "−0.3 to 0 eV": 0.55, "0 to 0.3 eV": 0.44, "0 to 1.5 eV": 0.41}, "shares_at_the_fermi_level_percent": {"Zr 4d": 78, "Al 3p": 13, "Ga 4p": 4, "the rest": 4}, "states_at_the_fermi_level_per_eV_per_atom_of_its_element": {"Zr 4d": 0.81, "Ga 4s": 0.01, "Ga 4p": 0.11, "Al 3p": 0.14}}, "ground_state": {"method": "r²SCAN", "program": "our DFT code", "energy_above_hull_meV_per_atom": 72, "magnetic_order": "none"}, "notes_on_the_results": {"notes": ["Within 1.5 eV of the Fermi level the density of states, per eV and atom and averaged over about 0.1 eV, is highest (1.09) at −1.40 eV. It stays above half of that from −1.93 to −0.12 eV, which reaches beyond those 1.5 eV. Within 1.5 eV of the Fermi level it is lowest (0.27) at +0.65 eV."]}, "run_times": {"this_property": ["Our DFT code, r²SCAN single point with density of states (14 atoms, 10×10×10 k-mesh, 18×18×18 k-mesh for the density of states): 3.8 min on 16 vCPUs (AMD EPYC)."]}}